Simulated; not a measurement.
{"formula": "LaAg2Ga2", "space_group": "P4/nmm", "property": "optical response and colour of a metal", "method": {"name": "r²SCAN", "program": "dft", "known_error": "In our tests on 21 metals, its reflectance near 633 nm missed the measured one by 4 percentage points in the median, but by 19 to 28 in copper, TiN and AuAl₂, and in an earlier test by 38 in VN."}, "notes": ["The spectrum is that of independent particles, without local fields or spin–orbit coupling. The free electrons' damping isn't calculated, but taken as 0.1 eV. The transitions between bands are smeared by 0.1 eV, and their lifetimes, which would smooth peaks and dips, are left out.", "A reflectance is a flat surface's at normal incidence, and the colour is that of its mirror reflection in daylight. They and ε are means over polarisations. The film is free-standing and has that mean ε, and the sunlight is AM1.5G. The sphere is far smaller than the wavelength, and a value for a range is a mean over photon energy.", "r²SCAN puts the filled d bands of Ag too high, so any transitions from them begin too low, in a true metal by some tenths of an eV. r²SCAN misplaces the f levels of La, so the transitions from or to them are unreliable.", "The lowest plasmon is taken as the first energy at which ε₁ rises through zero with an ε₂ under 2, or under 5 if that zero is sharp. The strongest peak of energy loss can lie far higher. Over 8 eV ε₁ often grazes zero, so the plasmon can be many eV wide, and another zero could have counted. Its energy hasn't been tested against measurement."], "caution": "The crystal's structure or ground state is in some doubt; see the notes after the results.", "values": {"unscreened_plasma_energy_of_free_electrons_eV": 5.0, "least_unscreened_plasma_energy_over_polarisations_eV": 4.43, "polarisation_of_plasmon_and_onset": "across c", "lowest_plasmon_eV": 11.87, "interband_onset_eV": null, "reflectance_percent": {"450 nm": 47, "550 nm": 56, "633 nm": 62, "650 nm": 63}, "permittivity_at_633_nm": {"ε1": -9.0, "ε2": 14}, "interband_ε2": {"0.5 eV": 64, "0.75 eV": 39, "1 eV": 27, "1.25 eV": 23, "1.5 eV": 21, "2 eV": 13, "3 eV": 8.5, "5 eV": 7.4}, "plasmonic_quality_−ε1/ε2_at_633_nm": 0.65, "colour_CIELAB": {"L*": 80, "a*": -1, "b*": 10, "C*": 10}, "sunlight_absorbed_by_an_opaque_piece_percent": 36, "daylight_through_a_10_nm_film_percent": 34, "width_of_hyperbolic_range_eV": 0.0, "absorption_of_a_small_sphere_in_water_um2_per_um3": {"400 to 700 nm": 25, "700 to 1350 nm": 5.6}, "mean_interband_ε2_from_800_to_2500_nm": 32}, "structure": {"origin_choice": 2, "cell": {"a": 4.434, "c": 10.764}, "sites": [["La", "2c", 0.25, 0.25, 0.2519], ["Ag", "2a", 0.75, 0.25, 0], ["Ag", "2c", 0.25, 0.25, 0.6305], ["Ga", "2b", 0.75, 0.25, 0.5], ["Ga", "2c", 0.25, 0.25, 0.8671]], "relaxed_in": "r²SCAN", "starting_structure": "a calculated one from the Open Quantum Materials Database"}, "ground_state": {"method": "r²SCAN", "program": "dft", "energy_above_hull_meV_per_atom": 72, "magnetic_order": "none"}, "notes_on_the_results": {"notes": ["The free electrons' plasma energy is 5.00 eV (5.3 across c and 4.4 along c). The plasmon is given for light polarised across c, where the crystal conducts best. That polarisation's ε₁ first rises through zero at 3.39 eV, but with an ε₂ of 7.9 that is too damped to count as a plasmon. The lowest zero that is sharp, or has little loss, is the plasmon at 11.87 eV.", "Up to 8 eV, the mean ε₂ of the transitions between bands has a local peak of 10 at 3.8 eV. For light polarised across c, the ε₂ of the transitions between bands is already over 1 at 0.3 eV, the lowest energy that is looked at, so no onset is given. A clear window, in which it stays under 1 just above the plasmon, is looked for only where the plasmon lies under 5 eV.", "At 633 nm, by axis, ε is −12 + 16i across c and −3.1 + 10i along c. Depending on the polarisation, it reflects 68% across c and 50% along c, a contrast of 18 points.", "The absorption of a small sphere of it in water has no strong, clear peak between 0.5 and 5 eV, but rises to 70 μm² per μm³ by 5 eV. The sphere's plasmon needs ε₁ near −3.5 and a small ε₂.", "From 2.77 eV to 3.38 eV, ε₁ is negative for one polarisation and positive for another. But to count as hyperbolic it has to be larger in size than ε₂ in both, and no such range is 0.05 eV wide. Within that stretch it comes nearest at 3.04 eV, where ε is −0.94 + 8.5i across c and 1.1 + 9.7i along c.", "The remaining notes are on the crystal's structure and ground state.", "Another structure of this formula, one from Alexandria in space group I4/mmm, lies 38 meV per atom below the crystal."]}, "run_times": {"this_property": ["r²SCAN single point with independent-particle optics (10 atoms, 294 k-points, 147-point k-mesh for the optics, 163 bands, k·p interpolation between the k-points): 2.3 min on 4 vCPUs (Intel Xeon)."]}}